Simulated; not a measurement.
{"formula": "MgZnTe2", "space_group": "Pmn2_1", "property": "Seebeck coefficient against doping and temperature", "of": {"carriers": "electrons"}, "method": {"name": "Boltzmann equation at a constant relaxation time, on r²SCAN's bands with spin–orbit coupling and without rVV10", "program": "The DFT code and BoltzTraP2 26.3.1", "known_error": "In our only tests with gaps over 1 eV in r²SCAN, on three oxides and TiCoSb, whose gaps reach 2.2 eV, it fell short of all 14 measured coefficients, typically by a third."}, "notes": ["BoltzTraP2 interpolated the bands from 190 k-points that symmetry leaves distinct, and misses further points near the edges by about 2 meV.", "Each mass is that of one parabolic band with as many electrons and the same conductivity or Seebeck coefficient.", "The values without an axis are for grains of all orientations side by side.", "While one sign of carrier conducts, the coefficient depends on how the relaxation time changes with energy, and not on its length. The second set of values has scattering in proportion to the density of states, which in doped crystals missed measurements by more, nearly always falling short, and sometimes had the wrong sign.", "Doping only moves the Fermi level in the static crystal's bands, which is crude at 10²¹ per cm³. Phonon drag and polarons are left out, and whether the crystal can be so doped or so heated isn't calculated.", "The remaining notes are on the crystal's structure and ground state.", "The gap in r²SCAN+rVV10 is typically 20 to 30% too narrow, by our tests.", "With spin–orbit coupling a gap in r²SCAN+rVV10 is usually too narrow, so it needn't be nearer the real one than the gap without."], "caution": "The crystal's structure or ground state is in some doubt; see the notes after the results.", "values": {"net_doping_per_cm3": [1e+18, 1e+19, 1e+20, 1e+21], "seebeck_coefficient_microvolt_per_K": {"300 K": [-366, -194, -69, -41], "600 K": [-490, -298, -143, -76], "900 K": [-576, -382, -211, -106]}, "seebeck_coefficient_with_scattering_by_density_of_states_microvolt_per_K": {"300 K": [-255, -109, -28, -12], "600 K": [-386, -202, -59, -9], "900 K": [-461, -267, -98, -14]}, "seebeck_coefficient_by_axis_microvolt_per_K": {"a": {"300 K": [-376, -200, -73, -39], "600 K": [-497, -304, -146, -73], "900 K": [-580, -385, -212, -102]}, "b": {"300 K": [-365, -191, -64, -49], "600 K": [-486, -295, -145, -89], "900 K": [-582, -388, -222, -119]}, "c": {"300 K": [-339, -182, -62, -28], "600 K": [-471, -281, -124, -55], "900 K": [-550, -355, -182, -81]}}, "conductivity_over_relaxation_time_1e18_per_ohm_m_s": {"300 K": [0.11, 1.1, 9.5, 59], "600 K": [0.099, 0.98, 8.7, 57], "900 K": [0.085, 0.84, 7.7, 54]}, "conductivity_over_relaxation_time_by_axis_1e18_per_ohm_m_s": {"a": {"300 K": [0.17, 1.7, 16, 100], "600 K": [0.16, 1.6, 15, 97], "900 K": [0.14, 1.4, 13, 92]}, "b": {"300 K": [0.1, 0.96, 7.9, 58], "600 K": [0.087, 0.85, 7.4, 57], "900 K": [0.075, 0.74, 6.8, 55]}, "c": {"300 K": [0.064, 0.54, 4.4, 18], "600 K": [0.048, 0.46, 3.8, 17], "900 K": [0.037, 0.37, 3.1, 16]}}, "fermi_level_above_the_conduction_band_bottom_eV": {"300 K": [-0.03, 0.04, 0.18, 0.43], "600 K": [-0.14, -0.02, 0.15, 0.42], "900 K": [-0.29, -0.1, 0.1, 0.4]}, "conductivity_mass_in_electron_masses": {"300 K": [0.25, 0.26, 0.3, 0.48], "600 K": [0.28, 0.29, 0.32, 0.49], "900 K": [0.33, 0.33, 0.37, 0.52]}, "seebeck_mass_in_electron_masses": {"300 K": [0.37, 0.42, 0.51, 1.4], "600 K": [0.49, 0.5, 0.61, 1.3], "900 K": [0.63, 0.65, 0.76, 1.3]}, "highest_power_factor_over_relaxation_time_1e10_W_per_m_K2_s": {"300 K": 10, "600 K": 33, "900 K": 61}, "doping_at_that_power_factor_per_cm3": {"300 K": 7e+20, "600 K": 9e+20, "900 K": 1e+21}, "seebeck_coefficient_at_that_power_factor_microvolt_per_K": {"300 K": -49, "600 K": -80, "900 K": -107}, "with_a_coefficient_of_at_least_100_microvolt_per_K": {"highest_power_factor_over_relaxation_time_1e10_W_per_m_K2_s": {"300 K": 4.9, "600 K": 29}, "doping_at_that_power_factor_per_cm3": {"300 K": 4e+19, "600 K": 4e+20}, "seebeck_coefficient_at_that_power_factor_microvolt_per_K": {"300 K": -116, "600 K": -100}}, "gap_of_these_bands_eV": 2.08}, "structure": {"cell": {"a": 4.396, "b": 7.728, "c": 7.226}, "sites": [["Mg", "2a", 0, 0.086, 0], ["Zn", "2a", 0, 0.4233, 0.4981], ["Te", "2a", 0, 0.0997, 0.617], ["Te", "2a", 0, 0.4262, 0.1305]], "relaxed_in": "r²SCAN+rVV10", "starting_structure": "a calculated one from the Alexandria database"}, "ground_state": {"method": "r²SCAN+rVV10", "program": "dft", "energy_above_hull_meV_per_atom": 21, "magnetic_order": "none"}, "notes_on_the_results": {"notes": ["The bands have a gap of 2.08 eV, against a gap of 2.33 eV without spin–orbit coupling.", "Within 0.3 eV of their bottom, the conduction bands have minima at Γ (one valley), at Γ (one valley, 0.04 eV higher), at a point near k = (0.5, 0.5, 0.38) (2 valleys, in one spin–orbit branch, 0.29 eV higher) and at the zone-boundary point k = (0.5, 0.5, 0.5) (one valley, in one spin–orbit branch, 0.30 eV higher). Here k is in the reciprocal axes of the conventional cell. Valleys with a barrier of under 15 meV between them count as one. Where the coupling parts the spins, a valley that is named for a point may lie beside it.", "The highest power factor is sought among the dopings of 10¹⁷ to 10²¹ per cm³ that give the coefficient the carriers' own sign, and leave the Fermi level within 0.5 eV of the gap. At 300 and 600 K its coefficient is under 100 μV/K in size, so the carriers' own conduction of heat would leave a poor thermoelectric.", "The remaining notes are on the crystal's structure and ground state.", "Another structure of this formula, one from Alexandria in space group I-42d, lies 5 meV per atom below the crystal."]}, "run_times": {"this_property": ["r²SCAN single point, 2 runs (8 atoms): 13 s (54 k-points) and 19 s (160 k-points) on 4 vCPUs (AMD EPYC).", "r²SCAN single point with band energies, 2 runs (8 atoms, 54 k-points): 11 s (bands at 4 k-points) and 24 s (bands at 68 k-points) on 4 vCPUs (AMD EPYC).", "r²SCAN+SOC single point with band energies, 4 runs (8 atoms, 54 k-points): from 17 s (bands at 26 k-points) to 35 s (bands at 95 k-points) on 16 vCPUs (Intel Xeon), summing to 1.7 min.", "BoltzTraP2, band interpolation and Boltzmann transport (8 atoms, 18 bands, 190 irreducible k-points): 11 s on 4 vCPUs (Intel Xeon).", "BoltzTraP2, band interpolation and search for valleys (8 atoms, 18 bands, 190 irreducible k-points): 7 s on 4 vCPUs (Intel Xeon).", "Together these used 33 vCPU-minutes."]}}